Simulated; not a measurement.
{"formula": "Co(VO)2(PO4)2", "space_group": "P2_1/c", "property": "phonon spectrum", "method": {"name": "harmonic phonons by finite displacements in r²SCAN+U", "program": "The DFT code for the forces and phonopy 4.13 for the interpolation, with our own scripts for the force constants and sums", "known_error": "In our tests of r²SCAN on magnetic insulators, mostly with a U, the highest optical frequency at Γ, without any longitudinal shift, was typically 1% from the measured one and at worst 35% (17 crystals), and the entropy, which lacks the spins' part, up to 22% too low (4)."}, "notes": ["The force constants are from frozen waves at 8 distinct wavevectors, on a superlattice that is at least 12 Å across.", "The LO–TO splitting is from Born charges and ε∞ found by perturbation theory with PBEsol+U, on the crystal as relaxed in PBEsol+U, with a U of 3.32 eV on Co and 2.4 eV on V, so the longitudinal modes and the highest frequency are less sure than the rest.", "The optical frequencies at Γ are without the shift of the longitudinal modes.", "The sums over the modes are given whether or not the crystal survives to each temperature, and leave out anharmonicity, thermal expansion and the spins' part.", "An instability between the calculated wavevectors could be missed, as could a weak one to a uniform strain.", "The Debye temperature is that of a Debye spectrum with the same mean frequency, and can lie far from the usual one, which rests on the sound waves.", "The dispersion's lines are in the reciprocal axes of the conventional cell, and run from Γ up to the wave that doubles the primitive cell. A point with * is interpolated, which is least sure for the lowest branches, and can make a real mode imaginary. At ζ = 0 the longitudinal modes have their shift for that direction.", "Wavevectors q are in the reciprocal axes of the conventional cell.", "The remaining notes are on the crystal's structure and ground state.", "In our tests on oxides, the gap in r²SCAN with a U missed measured ones by 0.5 eV on average, and was about as often too wide as too narrow.", "r²SCAN+U can choose the wrong magnetic order, or give one to a crystal that really has none."], "values": {"has_imaginary_modes": false, "highest_frequency_cm-1": 1194, "optical_frequencies_at_gamma_cm-1": [104, 106, 123, 136, 144, 149, 150, 156, 161, 175, 179, 181, 190, 192, 203, 207, 211, 215, 236, 238, 241, 249, 255, 256, 266, 269, 270, 275, 277, 303, 303, 304, 320, 328, 330, 338, 346, 352, 356, 357, 363, 367, 370, 392, 392, 414, 416, 419, 424, 426, 427, 459, 463, 479, 479, 555, 561, 563, 570, 607, 611, 615, 622, 626, 628, 630, 649, 789, 790, 889, 897, 950, 962, 972, 987, 989, 995, 1011, 1014, 1044, 1044, 1050, 1061, 1065, 1094, 1135, 1144], "highest_longitudinal_frequency_at_gamma_cm-1": 1194, "frequencies_at_zone_boundary_cm-1": {"q = (1/2, 0, 0)": [72, 86, 118, 118, 133, 138, 138, 152, 154, 161, 161, 165, 166, 171, 182, 195, 202, 204, 204, 212, 224, 236, 236, 246, 250, 256, 266, 267, 273, 277, 285, 291, 298, 312, 315, 316, 318, 325, 334, 338, 355, 372, 377, 378, 379, 390, 398, 403, 405, 407, 419, 421, 435, 450, 462, 471, 472, 478, 540, 553, 554, 565, 602, 616, 622, 622, 641, 646, 648, 648, 794, 794, 887, 893, 950, 963, 971, 979, 1005, 1019, 1026, 1026, 1047, 1048, 1053, 1071, 1114, 1119, 1127, 1190], "q = (0, 1/2, 0)": [77, 77, 93, 93, 109, 109, 122, 122, 142, 142, 155, 155, 167, 167, 185, 185, 197, 197, 219, 219, 226, 226, 239, 239, 253, 253, 263, 263, 263, 263, 289, 289, 307, 307, 323, 323, 323, 323, 333, 333, 335, 335, 365, 365, 379, 379, 402, 402, 417, 417, 426, 426, 433, 433, 478, 478, 482, 482, 557, 557, 564, 564, 597, 597, 624, 624, 640, 640, 643, 643, 789, 789, 895, 895, 965, 965, 990, 990, 998, 998, 1012, 1012, 1045, 1045, 1052, 1052, 1078, 1078, 1176, 1176], "q = (0, 0, 1/2)": [81, 81, 87, 87, 113, 113, 128, 128, 141, 141, 155, 155, 166, 166, 192, 192, 198, 198, 222, 222, 231, 231, 231, 231, 240, 240, 252, 252, 268, 268, 284, 284, 311, 311, 313, 313, 328, 328, 335, 335, 353, 353, 365, 365, 387, 387, 404, 404, 407, 407, 422, 422, 426, 426, 466, 466, 481, 481, 560, 560, 563, 563, 602, 602, 612, 612, 632, 632, 647, 647, 849, 849, 887, 887, 957, 957, 986, 986, 1001, 1001, 1016, 1016, 1045, 1045, 1063, 1063, 1094, 1094, 1157, 1157], "q = (1/2, 1/2, 0)": [94, 94, 106, 106, 118, 118, 140, 140, 156, 156, 165, 165, 166, 166, 190, 190, 203, 203, 227, 227, 241, 241, 244, 244, 260, 260, 267, 267, 272, 272, 282, 282, 293, 293, 309, 309, 320, 320, 343, 343, 354, 354, 378, 378, 387, 387, 388, 388, 418, 418, 426, 426, 441, 441, 462, 462, 485, 485, 544, 544, 563, 563, 594, 594, 636, 636, 641, 641, 648, 648, 794, 794, 892, 892, 962, 962, 974, 974, 999, 999, 1027, 1027, 1048, 1048, 1058, 1058, 1120, 1120, 1164, 1164], "q = (0, 1/2, 1/2)": [94, 94, 98, 98, 109, 109, 110, 110, 129, 129, 168, 168, 181, 181, 187, 187, 206, 206, 208, 208, 222, 222, 227, 227, 251, 251, 258, 258, 270, 270, 286, 286, 309, 309, 315, 315, 324, 324, 328, 328, 354, 354, 371, 371, 381, 381, 390, 390, 408, 408, 422, 422, 424, 424, 473, 473, 474, 474, 557, 557, 568, 568, 608, 608, 622, 622, 635, 635, 641, 641, 854, 854, 876, 876, 963, 963, 984, 984, 998, 998, 1006, 1006, 1048, 1048, 1053, 1053, 1080, 1080, 1172, 1172], "q = (1/2, 1/2, 1/2)": [100, 100, 122, 122, 127, 127, 137, 137, 158, 158, 168, 168, 174, 174, 177, 177, 202, 202, 209, 209, 232, 232, 239, 239, 251, 251, 260, 260, 282, 282, 286, 286, 295, 295, 316, 316, 323, 323, 359, 359, 360, 360, 374, 374, 375, 375, 389, 389, 409, 409, 423, 423, 430, 430, 471, 471, 478, 478, 544, 544, 560, 560, 616, 616, 619, 619, 647, 647, 648, 648, 854, 854, 860, 860, 967, 967, 968, 968, 1000, 1000, 1020, 1020, 1049, 1049, 1058, 1058, 1141, 1141, 1141, 1141], "q = (1/2, 0, 1/2)": [107, 107, 113, 113, 139, 139, 145, 145, 158, 158, 166, 166, 171, 171, 188, 188, 200, 200, 202, 202, 211, 211, 240, 240, 253, 253, 265, 265, 272, 272, 291, 291, 302, 302, 310, 310, 332, 332, 351, 351, 354, 354, 368, 368, 386, 386, 397, 397, 408, 408, 425, 425, 436, 436, 471, 471, 482, 482, 544, 544, 559, 559, 602, 602, 613, 613, 646, 646, 654, 654, 853, 853, 861, 861, 957, 957, 977, 977, 1012, 1012, 1026, 1026, 1048, 1048, 1059, 1059, 1122, 1122, 1153, 1153]}, "dispersion_cm-1": {"(ζ, 0, 0)": {"ζ = 0": [0, 0, 0, 104, 106, 123, 136, 144, 149, 150, 156, 161, 175, 179, 182, 190, 192, 203, 207, 212, 215, 236, 238, 241, 249, 255, 256, 266, 269, 270, 275, 277, 303, 303, 304, 320, 328, 330, 338, 346, 356, 356, 358, 363, 370, 386, 392, 392, 414, 416, 419, 426, 427, 459, 463, 474, 479, 508, 555, 561, 563, 570, 611, 612, 615, 622, 626, 628, 631, 649, 789, 798, 889, 897, 950, 962, 975, 987, 995, 1011, 1014, 1031, 1044, 1044, 1061, 1065, 1094, 1107, 1135, 1186], "ζ = 1/4*": [47, 52, 101, 116, 123, 126, 134, 143, 144, 163, 169, 169, 173, 176, 180, 191, 196, 208, 212, 219, 225, 230, 230, 237, 241, 257, 260, 262, 263, 280, 282, 295, 298, 298, 304, 324, 325, 328, 332, 341, 350, 362, 362, 368, 377, 391, 396, 401, 407, 414, 417, 429, 444, 453, 460, 476, 478, 485, 546, 557, 558, 566, 605, 615, 618, 622, 634, 635, 642, 651, 790, 797, 888, 895, 950, 961, 977, 977, 1007, 1012, 1018, 1029, 1046, 1051, 1056, 1068, 1105, 1110, 1132, 1188], "ζ = 1/2": [72, 86, 118, 118, 133, 138, 138, 152, 154, 161, 161, 165, 166, 171, 182, 195, 202, 204, 204, 212, 224, 236, 236, 246, 250, 256, 266, 267, 273, 277, 285, 291, 298, 312, 315, 316, 318, 325, 334, 338, 355, 372, 377, 378, 379, 390, 398, 403, 405, 407, 419, 421, 435, 450, 462, 471, 472, 478, 540, 553, 554, 565, 602, 616, 622, 622, 641, 646, 648, 648, 794, 794, 887, 893, 950, 963, 971, 979, 1005, 1019, 1026, 1026, 1047, 1048, 1053, 1071, 1114, 1119, 1127, 1190]}, "(0, ζ, 0)": {"ζ = 0": [0, 0, 0, 104, 107, 123, 137, 144, 149, 151, 156, 161, 175, 180, 181, 190, 192, 203, 207, 211, 215, 236, 241, 241, 249, 255, 255, 266, 269, 270, 275, 277, 303, 304, 307, 320, 328, 330, 338, 348, 352, 356, 357, 363, 367, 370, 392, 395, 414, 416, 424, 426, 426, 455, 459, 479, 479, 501, 559, 561, 563, 570, 607, 611, 615, 622, 626, 630, 638, 649, 789, 790, 889, 897, 950, 972, 987, 989, 991, 1011, 1014, 1014, 1044, 1049, 1050, 1061, 1065, 1094, 1144, 1192], "ζ = 1/4*": [45, 49, 70, 100, 102, 124, 129, 139, 140, 148, 150, 153, 174, 176, 179, 187, 201, 204, 209, 216, 225, 226, 237, 240, 247, 255, 259, 266, 269, 271, 277, 290, 301, 302, 312, 316, 325, 328, 334, 339, 344, 353, 361, 366, 370, 388, 389, 397, 415, 416, 422, 426, 427, 446, 469, 477, 480, 494, 557, 562, 564, 565, 599, 602, 621, 623, 632, 638, 640, 647, 789, 789, 892, 897, 955, 972, 988, 991, 991, 1009, 1012, 1013, 1044, 1048, 1050, 1057, 1070, 1087, 1157, 1188], "ζ = 1/2": [77, 77, 93, 93, 109, 109, 122, 122, 142, 142, 155, 155, 167, 167, 185, 185, 197, 197, 219, 219, 226, 226, 239, 239, 253, 253, 263, 263, 263, 263, 289, 289, 307, 307, 323, 323, 323, 323, 333, 333, 335, 335, 365, 365, 379, 379, 402, 402, 417, 417, 426, 426, 433, 433, 478, 478, 482, 482, 557, 557, 564, 564, 597, 597, 624, 624, 640, 640, 643, 643, 789, 789, 895, 895, 965, 965, 990, 990, 998, 998, 1012, 1012, 1045, 1045, 1052, 1052, 1078, 1078, 1176, 1176]}, "(0, 0, ζ)": {"ζ = 0": [0, 0, 0, 104, 106, 123, 136, 144, 149, 150, 158, 161, 177, 179, 187, 190, 192, 203, 207, 215, 217, 236, 238, 248, 249, 255, 257, 266, 269, 270, 275, 279, 303, 303, 304, 320, 328, 330, 338, 346, 355, 356, 363, 365, 370, 390, 392, 392, 414, 416, 419, 424, 426, 427, 459, 463, 479, 485, 555, 561, 563, 571, 608, 611, 615, 622, 626, 628, 630, 649, 789, 881, 889, 897, 950, 962, 985, 987, 995, 1011, 1014, 1016, 1044, 1044, 1061, 1065, 1086, 1094, 1135, 1174], "ζ = 1/4*": [42, 49, 62, 102, 113, 121, 124, 139, 142, 149, 156, 162, 165, 177, 191, 193, 197, 198, 213, 220, 222, 229, 232, 239, 248, 251, 254, 264, 268, 269, 275, 284, 302, 306, 312, 319, 321, 331, 338, 341, 354, 356, 363, 367, 375, 391, 393, 398, 412, 415, 418, 424, 424, 427, 463, 465, 479, 484, 556, 561, 562, 568, 602, 610, 613, 617, 626, 632, 640, 649, 809, 879, 882, 893, 952, 961, 985, 987, 996, 1007, 1015, 1017, 1045, 1045, 1061, 1065, 1089, 1095, 1143, 1169], "ζ = 1/2": [81, 81, 87, 87, 113, 113, 128, 128, 141, 141, 155, 155, 166, 166, 192, 192, 198, 198, 222, 222, 231, 231, 231, 231, 240, 240, 252, 252, 268, 268, 284, 284, 311, 311, 313, 313, 328, 328, 335, 335, 353, 353, 365, 365, 387, 387, 404, 404, 407, 407, 422, 422, 426, 426, 466, 466, 481, 481, 560, 560, 563, 563, 602, 602, 612, 612, 632, 632, 647, 647, 849, 849, 887, 887, 957, 957, 986, 986, 1001, 1001, 1016, 1016, 1045, 1045, 1063, 1063, 1094, 1094, 1157, 1157]}}, "density_of_states": {"bin_width_cm-1": 100, "percent_of_modes": [3, 16, 18, 16, 12, 5, 8, 1, 4, 5, 9, 4]}, "mean_frequency_cm-1": 483, "mean_frequency_by_element_cm-1": {"Co": 208, "V": 344, "P": 643, "O": 506}, "debye_temperature_of_the_mean_frequency_K": 926, "widest_gap_cm-1": 131, "branch_groups": [{"branches": 58, "range_cm-1": [0, 508], "kinetic_energy_percent": {"O": 65, "V": 18, "Co": 10}}, {"branches": 4, "range_cm-1": [540, 571], "kinetic_energy_percent": {"O": 66, "P": 28}}, {"branches": 8, "range_cm-1": [593, 658], "kinetic_energy_percent": {"O": 66, "P": 26}}, {"branches": 4, "range_cm-1": [789, 897], "kinetic_energy_percent": {"O": 75, "V": 20}}, {"branches": 16, "range_cm-1": [949, 1194], "kinetic_energy_percent": {"O": 72, "P": 27}}], "zero_point_energy_meV_per_atom": 89.8, "vibrational_free_energy_meV_per_atom": {"50 K": 90, "100 K": 89, "200 K": 82, "298 K": 70, "600 K": -1, "1000 K": -146}, "vibrational_entropy_J_per_K_mol_atoms": {"50 K": 0.6, "100 K": 3.1, "200 K": 9.5, "298 K": 15.3, "600 K": 28.8, "1000 K": 40.4}, "isochoric_heat_capacity_J_per_K_mol_atoms": {"50 K": 1.7, "100 K": 6.0, "200 K": 12.6, "298 K": 16.4, "600 K": 21.7, "1000 K": 23.6}, "isochoric_specific_heat_at_298_K_J_per_g_K": 0.644, "mean_on_site_force_constant_N_per_m": {"Co": 184, "V": 486, "P": 973, "O": 335}, "rms_displacement_along_one_axis_at_298_K_Å": {"Co": 0.076, "V": 0.065, "P": 0.062, "O": 0.087}, "rms_displacement_along_one_axis_at_0_K_Å": {"Co": 0.041, "V": 0.037, "P": 0.038, "O": 0.057}, "rms_displacement_by_axis_at_298_K_Å": {"Co": {"a": 0.075, "b": 0.07, "c": 0.082}, "V": {"a": 0.061, "b": 0.065, "c": 0.068}, "P": {"a": 0.058, "b": 0.06, "c": 0.068}, "O": {"a": 0.089, "b": 0.083, "c": 0.09}}}, "structure": {"cell": {"a": 6.341, "b": 7.333, "c": 7.349, "beta": 89.9}, "sites": [["Co", "2a", 0, 0, 0], ["V", "4e", 0.2592, 0.2203, 0.3304], ["P", "4e", 0.2512, 0.6218, 0.1253], ["O", "4e", 0.0572, 0.7502, 0.6199], ["O", "4e", 0.2245, 0.0055, 0.7923], ["O", "4e", 0.2334, 0.1628, 0.1135], ["O", "4e", 0.2617, 0.5089, 0.9519], ["O", "4e", 0.4434, 0.7451, 0.1448]], "relaxed_in": "r²SCAN+U (U = 2.3 eV on Co and 1 eV on V)", "starting_structure": "a calculated one from the Materials Project"}, "ground_state": {"method": "r²SCAN+U", "program": "dft", "energy_above_hull_meV_per_atom": 0, "magnetic_order": "antiferromagnetic"}, "notes_on_the_results": {"notes": ["The zone's boundary is listed only where a wave doubles the cell. The softest mode there has 38% of its kinetic energy on O, 26% on V, 24% on Co and 12% on P, and moves the atoms mostly along c.", "The forces are those of its calculated antiferromagnetic order at 0 K."]}, "run_times": {"this_property": ["r²SCAN+U single point, 215 runs (spin-polarised): from 85 s (60 atoms, 48 k-points) to 14 min (120 atoms, 24 k-points) on 16 vCPUs (AMD EPYC), summing to 25 h.", "PBEsol+U single point, 3 runs (60 atoms, spin-polarised): from 20 s (18 k-points) to 39 s (60 k-points) on 16 vCPUs (AMD EPYC), summing to 94 s.", "PBEsol+U search for the lowest filling of the orbitals (60 atoms, 4 k-points, spin-polarised, light settings): 19 min on 4 vCPUs (AMD EPYC).", "PBEsol+U relaxation (60 atoms, 18 k-points, spin-polarised, 6 steps): 35 s on 16 vCPUs (AMD EPYC).", "PBEsol+U single point with band energies, 3 runs (60 atoms, 60 k-points, spin-polarised): from 68 s (bands at 30 k-points) to 88 s (bands at 46 k-points) on 16 vCPUs (AMD EPYC), summing to 4.0 min.", "PBEsol+U DFPT permittivity and Born charges with their ground state (60 atoms, 24 k-points, 96-point k-mesh for the field's response in a reduced basis, spin-polarised): 17 min on 32 vCPUs (AMD EPYC).", "phonopy, phonon spectrum and thermal properties from given force constants (30 atoms): 26 s on 4 vCPUs (Intel Xeon).", "phonopy, phonon density of states from given force constants (30 atoms): 8 s on 4 vCPUs (Intel Xeon).", "phonopy, phonon dispersion from given force constants (30 atoms): 2 s on 4 vCPUs (AMD EPYC).", "Together these used 413 vCPU-hours."]}}